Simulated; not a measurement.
{"formula": "Fe2TaS3", "space_group": "P2_1/m", "property": "plasma frequency and Fermi velocity", "method": {"name": "r²SCAN+rVV10", "program": "The DFT code and BoltzTraP2 26.3.1", "known_error": "In our tests on 28 metals, its plasma frequencies missed the measured ones by 13% in the median and were mostly too high, most of all in the magnets Fe and FeSn, at 1.7 and 2.6 times the measured."}, "notes": ["BoltzTraP2 interpolated the bands from 693 irreducible k-points. The sums over the Fermi surface are at 300 K, without spin–orbit coupling. The plasma frequency is Drude's, unscreened. All electrons are taken to have one mean free path λ, which isn't calculated. Correlations that make electrons heavier are left out.", "These are the figures of the magnetic order that is given, and can change much with that order.", "The remaining notes are on the crystal's structure and ground state.", "Without a U, r²SCAN+rVV10 can turn an insulating sulfide or selenide with moments into a metal, as r²SCAN did GaV₄S₈ in our tests, though most such metals had no gap in HSE06 either.", "r²SCAN+rVV10 can give a metal moments that are too large, or that the real one lacks, and can choose the wrong order.", "r²SCAN puts the magnetic metals Cr, Fe and Co too low in energy beside many of their compounds, so this crystal's energy above the hull may be too high."], "caution": "Some of these results are doubtful; see the notes after them.", "structure": {"cell": {"a": 6.927, "b": 3.376, "c": 9.422, "beta": 99.92}, "sites": [["Fe", "2e", 0.0548, 0.25, 0.4271], ["Fe", "2e", 0.5964, 0.25, 0.0838], ["Ta", "2e", 0.2545, 0.25, 0.7124], ["S", "2e", 0.5877, 0.25, 0.8336], ["S", "2e", 0.7149, 0.25, 0.4849], ["S", "2e", 0.9299, 0.25, 0.176]], "relaxed_in": "r²SCAN+rVV10", "starting_structure": "a guess, made by putting other elements into a known structure and scaling its cell"}, "values": {"plasma_frequency_eV": 1.19, "rms_fermi_velocity_1e5_m_per_s": 2.03, "resistivity_times_mean_free_path_1e-16_ohm_m2": 80.6, "lowest_plasma_frequency_eV": 0.47, "highest_plasma_frequency_eV": 1.79, "resistivity_times_mean_free_path_along_best_axis_1e-16_ohm_m2": 41.0, "resistivity_times_mean_free_path_along_worst_axis_1e-16_ohm_m2": 333, "spin_polarisation_of_current_percent": -34}, "ground_state": {"method": "r²SCAN+rVV10", "program": "dft", "energy_above_hull_meV_per_atom": 158, "magnetic_order": "ferrimagnetic", "kind_of_order_is_decided_in_this_method": false}, "notes_on_the_results": {"notes": ["The plasma frequency is 1.79 eV along b, 0.88 at 6° from [101] and 0.47 at 12° from [10−1], with a root mean square of 1.19.", "The resistivity times λ is 41.0 × 10⁻¹⁶ Ω m² along b, 102 at 9° from [101] and 333 at 9° from [10−1], with a harmonic mean of 80.6.", "The mean plasma frequency is 0.68 eV for the majority spin and 0.97 eV for the minority spin, which add in squares. In these sums the two spins have 0.06 and 0.18 states per eV and atom, with root-mean-square velocities of 2.35 and 1.91 × 10⁵ m/s. With one relaxation time, the current's spin polarisation is 34%, in favour of the minority spin.", "In this method it has few carriers, whose number rests on a slight overlap of the bands, so these figures are only rough.", "The remaining notes are on the crystal's structure and ground state.", "The magnetic order is undecided, since the lowest states are too close to rank with confidence."]}, "run_times": {"this_property": ["r²SCAN+rVV10 single point with band energies, 6 runs (12 atoms, 432 k-points, spin-polarised): from 29 s (bands at 272 k-points) to 43 s (bands at 320 k-points) on 16 vCPUs (AMD EPYC), summing to 3.7 min.", "BoltzTraP2, band interpolation and Boltzmann transport, 3 runs (12 atoms, 7 bands): from 2 s (99 irreducible k-points) to 4 s (693 irreducible k-points) on 4 vCPUs (AMD EPYC), summing to 9 s.", "Together these used 60 vCPU-minutes."]}}